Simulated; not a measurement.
{"formula": "LaYO3", "space_group": "Imma", "property": "surface energy and band edges", "of": {"face": "(1 2 0)", "termination": "O, with LaYO at 0.31 Å beneath it as cut"}, "method": {"name": "r²SCAN on a slab, with HSE06 for the band edges that are marked so", "program": "dft", "known_error": "In our tests on ten faces, ionisation energies were on average 0.4 eV off in HSE06 and 0.8 in r²SCAN, and up to 1.1 and 1.7 too low (MgO), and seven faces' affinities 0.3 and 0.4 eV off on average, and up to 0.9 and 1.2; the surface energy is untested."}, "notes": ["The band edges are the crystal's own, and leave out the face's states in the gap.", "The cut breaks 9.1 La–O (2.47 to 3.17 Å) and 9.1 Y–O (2.23 to 2.32 Å) bonds per nm², for the two new faces together.", "The slab is bare and stoichiometric. A learned potential (PET-OMat) chose its cut and starting positions, from which r²SCAN relaxed it, with its middle held. A reconstruction may have been missed.", "The remaining notes are on the crystal's structure and ground state.", "The gap in r²SCAN is typically 20 to 30% too narrow, by our tests."], "caution": "Some of these results are doubtful; see the notes after them.", "structure": {"cell": {"a": 6.009, "b": 8.673, "c": 5.939}, "sites": [["La", "4e", 0, 0.25, 0.47], ["Y", "4a", 0, 0, 0], ["O", "4e", 0, 0.25, 0.8606], ["O", "8g", 0.25, 0.0808, 0.25]], "relaxed_in": "r²SCAN", "starting_structure": "a calculated one from the Alexandria database", "slab": {"atoms": 90, "thickness_A": 15.8, "surface_cell": {"a": 5.94, "b": 14.82, "gamma": 90.0}}}, "values": {"surface_energy_J_per_m2": null, "ionisation_energy_eV": 4.86, "electron_affinity_eV": 0.52, "ionisation_energy_hse06_eV": 5.45, "electron_affinity_hse06_eV": 0.24, "gap_at_face_eV": 3.39, "filled_surface_states_above_valence_top_eV": 0.29, "empty_surface_states_below_conduction_bottom_eV": 0.66, "tensile_surface_stress_averaged_over_directions_N_per_m": -0.5, "outer_atoms_move_out_from_slab_middle_A": {"O": 0.07}}, "ground_state": {"method": "r²SCAN", "program": "dft", "energy_above_hull_meV_per_atom": 53, "magnetic_order": "none"}, "notes_on_the_results": {"notes": ["Relaxed in a learned potential, the crystal would itself distort in this face's cell. That may have lowered the surface energy by up to 0.17 J/m², so it isn't given as a value. The slab's free planes may have distorted too, so its other values are less sure.", "The lowest of the face's empty states lies only 1.18 eV under the vacuum level, and so may reach well outside the face.", "The surface stress isn't converged with thickness: a thinner slab gives 0.0 N/m.", "The remaining notes are on the crystal's structure and ground state.", "Another structure of this formula, one from the Materials Project in space group Pnma, lies 37 meV per atom below the crystal."]}, "run_times": {"this_property": ["The learned potential PET-OMat, first guess at the structure, which DFT may not use (10 atoms): 9 s on 4 vCPUs (AMD EPYC).", "The learned potential PET-OMat, screening and relaxations of candidate slabs, 3 runs (at most 128 atoms): from 54 s (1 face) to 11 min (13 faces) on 16 vCPUs, summing to 15 min.", "r²SCAN relaxation in a fixed cell, 5 runs (cell with vacuum): from 20 s (50 atoms, 9 k-points, 8 steps) to 48 s (90 atoms, 6 k-points, 6 steps) on 16 vCPUs, summing to 2.7 min.", "r²SCAN single point, 6 runs (cell with vacuum): from 12 s (30 atoms, 16 k-points) to 44 s (90 atoms, 8 k-points) on 16 vCPUs, summing to 2.5 min.", "r²SCAN single point, 4 runs: from 9 s (10 atoms, 96 k-points) to 17 s (30 atoms, 6 k-points, cell with vacuum) on 4 vCPUs (AMD EPYC), summing to 47 s.", "r²SCAN single point with band energies, 2 runs (cell with vacuum): 41 s (50 atoms, 16 k-points, bands at 22 k-points) and 1.9 min (90 atoms, 8 k-points, bands at 18 k-points) on 16 vCPUs (AMD EPYC).", "r²SCAN single point with band energies, 2 runs (10 atoms, bands at 1 k-point): 5 s (45 k-points) and 6 s (48 k-points) on 4 vCPUs (AMD EPYC).", "HSE06 single point with band energies (10 atoms, 45 k-points, bands at 5 k-points): 13 s on 16 vCPUs (AMD EPYC).", "HSE06 single point, 2 runs (cell with vacuum): 29 s (30 atoms, 6 k-points) and 83 s (60 atoms, 3 k-points) on 16 vCPUs (AMD EPYC).", "Together these used 6.7 vCPU-hours.", "These runs were for 3 cuts of its faces together."]}}